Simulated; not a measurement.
{"property": "core-level binding energies and their shifts (XPS)", "surface": "bare MgO(100)", "species": "HBr (hydrogen bromide), after a reaction on the surface. It is split into Br (bonded to the surface's Mg) and H (bonded to the surface's O). Within the adsorbate 1 Br–H bond opened.", "structure_from": "r²SCAN+rVV10 in our DFT code relaxed it, after a search with a learned potential. That search was for the whole adsorbate and met this product on the way, so other products may lie lower, and the barrier to it wasn't calculated. In that functional it lies at -1.51 eV from the clean slab and the free adsorbate.", "series": ["Core levels of the products of the adsorption of the hydrides of Ge, As, Se and Br on bare MgO(100), changing the element", "Core levels of the products of the adsorption of the hydrogen halides on bare MgO(100), changing the halogen", "Core levels of the products of the adsorption of HBr on bare oxides, changing the oxide"], "slab": "The slab was cut from the bulk crystal, with 3 planes, of which the lowest is held. Its back is bare and relaxed. Here its cell has 48 Mg, 48 O, Br and H in all, on 1.41 nm², which makes 0.71 of the added species per nm².", "definition": "A binding energy is the energy that takes one electron out of that atom's core shell, with the other electrons relaxed and the nuclei held, as in the main line of an X-ray photoelectron spectrum (XPS). It counts from the clean face's vacuum level, with the substrate's own lines held where they are on the clean face, as spectra are aligned in practice. A measured spectrum counts from the sample's Fermi level, and so lies several eV lower, so it's the distances between the lines here, the substrate's included, that compare with one. A shift is this line less the other, so that a positive one is a higher binding energy. Its initial-state part is the change in the depth of the shell's Kohn–Sham level without a hole, and its final-state part is the rest, which is negative where the hole is better screened. Satellites, multiplets and vibrations are left out.", "method": "Plane-wave PAW DFT in VASP 6.6.1, in r²SCAN, HSE06 and PBEsol, all on that one structure, with a cutoff of 450 eV, real-space projectors, Gaussian smearing of 0.05 eV, the Γ point, and the Coulomb kernel cut off across the vacuum. The PAW files are Mg_GW, O, Br_GW and H. Each energy is the difference of two self-consistent total energies, with and without the hole (ΔSCF). The hole is spherical and has no spin, and the rest of the core is frozen. The runs have no spin. The electron leaves the slab. Our own classical correction turns the thin slab, with a hole in every cell, into a thick solid with one hole. It treats the hole as a charge in a layered dielectric (after Komsa and Pasquarello, Phys. Rev. Lett. 110, 095505, 2013), whose permittivity is the slab's own answer to a field in r²SCAN. With a hole the bands' fillings are held, with few or no empty bands, so VASP's warnings of too few bands and of their order are expected. The energy is minimised until a step gains under 3 meV, or for at most 16 steps (twice, if those still gain over 30), in PBEsol from the ground state's orbitals, and then in each other functional from the last one's. That aims at the state which grows out of the ground state, though where the hole pulls an empty level down, electrons can drift into it. Charges are Bader's, from critic2, and count the hole's own. They're only a rough guide to a shift, since a hole makes its atom's basin swell, and the border between two atoms of one element moves easily. So a species' gain of Bader electrons overstates what the hole draws from the slab, most of all where its atom is bonded to the surface. A bond here is a distance within about 0.4 Å of the sum of two covalent radii.", "scale": "The calculation gives only differences, so each functional is made to match one measured line of each element, which no shift depends on: Br 3d5/2 at 77.36 eV in HBr gas (as given by Beach, 1985); Mg 2p3/2 at 49.5 eV from the Fermi level in magnesium (as given by the X-Ray Data Booklet), with HSE06 made to match r²SCAN on MgCp2 gas instead; O 1s at 539.9 eV in H2O gas (as given by Ozaki et al., 2016). ", "known_errors": "Our lab check was on OH, water and small molecules on oxides, half of them on TiO₂. r²SCAN missed 14 measured shifts between two lines of one element in one sample by 0.30 eV on average, or 11% of their mean size (HSE06 by 0.31 eV and PBEsol by 0.29 eV), and by 1.1 at most, and had the right sign in 14 of the 14 of 0.2 eV or more. It missed 4 distances between lines of unlike elements by 0.34 eV on average, or 0.16% (HSE06 by 0.26 eV and PBEsol by 0.53 eV), and by 0.5 at most. That met our own marks. It had no case like this one, with such a species on this sort of substrate, so these values' errors may be larger. The scale of Mg is set in a metallic crystal, and carries over to other materials less well. On such scales r²SCAN's binding energies of gases were off from measurements by -0.1 to +0.1 eV for Sn, -1.2 to -0.3 eV for Ti, -1.1 to -0.3 eV for Cr, +0.3 to +0.4 eV for Fe and +0.2 to +0.9 eV for Co (at most 0.3%), and no other element was tested. A distance between such a line and another element's has that error too, and shifts between like compounds should be surer. On the molecules by which we chose the PAW files, r²SCAN's shifts differed on average from those of all-electron PySCF, whose whole core relaxes, by 0.08 eV for Br (3%; 4 molecules; 0.01 eV in the final-state part alone), 0.29 eV for Mg (12%; 4 molecules; 0.07 eV in the final-state part alone) and 0.03 eV for O (2%; 8 molecules; 0.05 eV in the final-state part alone). In tests on a few insulators and semiconductors, a line moved by 0.03 eV on average and 0.16 at most with the holes twice as far apart, at the same coverage (21 holes, in PBEsol); by 0.03 eV on average and 0.10 at most with a thicker slab (9 holes, in PBEsol); by 0.01 eV on average and 0.08 at most with a finer k-mesh (15 holes, in PBEsol); by 0.03 eV on average and 0.13 at most with a cutoff of 600 eV and exact projectors (9 holes, in r²SCAN). Between our thin slabs of one compound, the distance of the substrate's own lines from each other varies by up to about 0.4 eV (0.7 in SrTiO₃). No shift of a surface species from a free molecule was checked against measurements, and such a one also has the error of the face's vacuum level. The lines are for this coverage, and include the field of the species in the other cells. In three PBEsol tests outside metals, a quarter of the coverage moved a line by 0.14 to 0.37 eV, or 14 to 27% of the species' change to the vacuum level. A line also depends on its structure: bonds 0.02 Å shorter moved one molecule's Hf 4f by 0.22 eV.", "substrate": {"about": "Its own lines are of a hole on one atom near the clean slab's middle, which is only 2 Å under its outermost atoms, moved by their initial-state shifts to the mean of that element's atoms there.", "binding_energy_eV": {"Mg 2p3/2": {"r²SCAN": 53.14, "HSE06": 53.14, "PBEsol": 53.01}, "O 1s": {"r²SCAN": 533.87, "HSE06": 533.69, "PBEsol": 534.04}}, "electronic_permittivity_in_the_slab's_middle_in_r²SCAN": 3.1, "change_of_the_vacuum_level_from_the_clean_face's_in_r²SCAN_eV": 0.98}, "lines": [{"line": "Br 3d5/2", "atom": "Br1", "which_is": "Br, bonded to Mg of the surface", "atoms_like_it_with_itself": 1, "bond_lengths_ang": {"surface Mg": [2.68]}, "hydrogen_bonds": ["accepted from O, 2.06 Å from the H"], "height_over_the_clean_face's_outermost_heavy_atom_ang": 2.7, "binding_energy_eV": {"r²SCAN": 72.4, "HSE06": 72.32, "PBEsol": 72.51}, "shifts": [{"from": "free HBr's Br bonded to H", "eV": {"r²SCAN": -4.96, "HSE06": -5.04, "PBEsol": -4.85}, "initial-state_part_in_r²SCAN_eV": -3.06, "final-state_part_in_r²SCAN_eV": -1.9}], "in_r²SCAN": {"bader_charge_without_and_with_the_hole_e": [-0.8, 0.03], "species'_gain_of_bader_electrons_with_the_hole": 0.17, "correction_for_the_hole's_images_already_included_eV": 2.22}}, {"line": "Mg 2p3/2", "atom": "Mg2", "which_is": "surface Mg bonded to 5 O, and to Br of the species", "atoms_like_it_with_itself": 1, "bond_lengths_ang": {"O": [2.01, 2.12, 2.12, 2.23, 2.33], "species Br": [2.68]}, "height_over_the_clean_face's_outermost_heavy_atom_ang": 0.1, "binding_energy_eV": {"r²SCAN": 53.85, "HSE06": 53.89, "PBEsol": 53.69}, "shifts": [{"from": "the substrate's own line", "eV": {"r²SCAN": 0.71, "HSE06": 0.74, "PBEsol": 0.68}, "initial-state_part_in_r²SCAN_eV": 0.56, "final-state_part_in_r²SCAN_eV": 0.15}], "in_r²SCAN": {"bader_charge_without_and_with_the_hole_e": [1.68, 2.23], "correction_for_the_hole's_images_already_included_eV": 1.95}}, {"line": "O 1s", "atom": "O3", "which_is": "surface O bonded to H and 5 Mg", "atoms_like_it_with_itself": 1, "bond_lengths_ang": {"H": [1.01], "Mg": [2.1, 2.2, 2.2, 2.24, 2.33]}, "hydrogen_bonds": ["donated to Br, 2.06 Å from the H"], "height_over_the_clean_face's_outermost_heavy_atom_ang": 0.1, "binding_energy_eV": {"r²SCAN": 535.99, "HSE06": 535.84, "PBEsol": 536.01}, "shifts": [{"from": "the substrate's own line", "eV": {"r²SCAN": 2.12, "HSE06": 2.15, "PBEsol": 1.97}, "initial-state_part_in_r²SCAN_eV": 1.8, "final-state_part_in_r²SCAN_eV": 0.32}], "in_r²SCAN": {"bader_charge_without_and_with_the_hole_e": [-1.58, -0.96], "correction_for_the_hole's_images_already_included_eV": 1.98}}], "agreement_of_the_functionals": {"shifts_whose_sign_they_agree_on": 3, "shifts_whose_sign_they_disagree_on": 0, "their_mean_span": "0.14 eV, or 5% of the shifts' mean size"}, "clean_face's_top_atoms'_binding_energies_in_r²SCAN_eV": ["O bonded to 5 Mg, 0.0 Å deep: 533.71", "Mg bonded to 5 O, 0.0 Å deep: 53.87"], "structure": {"about": "In Å, with z along the outward normal. The atoms with lines are numbered, and the rest of the species and the slab's nearest atoms follow.", "cell_ang": [[11.866, 0.0, 0.0], [0.0, 11.866, 0.0], [0.0, 0.0, 17.0]], "atoms": ["Br1 0.00 0.00 0.00", "Mg2 -0.57 -0.57 -2.55", "O3 1.08 1.08 -2.60", "H 0.89 0.89 -1.63", "O -1.99 -1.99 -2.70", "Mg 2.56 2.56 -2.73", "O 1.02 -1.96 -2.72", "O -1.96 1.02 -2.72", "Mg -0.55 2.55 -2.71", "Mg 2.55 -0.55 -2.71", "O -0.46 -0.46 -4.77", "Mg 1.00 1.00 -4.84", "Mg -0.48 -3.45 -2.72", "Mg -3.45 -0.48 -2.72", "O 1.01 3.97 -2.68", "O 3.97 1.01 -2.68", "O 2.48 2.48 -4.79", "Mg -1.96 -1.96 -4.80", "O -0.46 2.48 -4.79", "O 2.48 -0.46 -4.79", "Mg 1.00 -1.96 -4.79", "Mg -1.95 1.00 -4.79"]}, "run_times": ["the ground state of a slab in VASP, in PBEsol and then r²SCAN and then HSE06, with its answer to a field (98 atoms): 475 s on 16 vCPUs (AMD EPYC).", "a core hole of a slab in VASP, in PBEsol and then r²SCAN and then HSE06, 3 runs (98 atoms): 270 to 294 s each on 16 vCPUs (AMD EPYC, Intel Xeon)."]}